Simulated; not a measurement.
{"formula": "BaPd2Sb2", "space_group": "I4/mmm", "property": "band gap", "method": {"name": "HSE06, without phonons or spin–orbit coupling, but for the values that name the coupling", "program": "dft", "known_error": "In our tests HSE06 closed several narrow gaps, of up to 0.3 eV, and an optical one of 0.75 eV. A zero can also be false where the real crystal has a lower symmetry."}, "caution": "The crystal's structure or ground state is in some doubt; see the notes after the results.", "values": {"band_gap_eV": 0.0, "band_gap_with_spin_orbit_eV": 0.0}, "structure": {"cell": {"a": 4.715, "c": 11.058}, "sites": [["Ba", "2a", 0, 0, 0], ["Pd", "4d", 0, 0.5, 0.25], ["Sb", "4e", 0, 0, 0.3653]], "relaxed_in": "r²SCAN+rVV10", "starting_structure": "a calculated one from the Materials Project"}, "ground_state": {"method": "r²SCAN+rVV10", "program": "dft", "energy_above_hull_meV_per_atom": 12, "band_gap_eV": 0.0, "band_gap_with_spin_orbit_eV": 0.0, "magnetic_order": "none"}, "notes_on_the_results": {"notes": ["When HSE06 is made self-consistent with spin–orbit coupling, there is still no gap.", "The remaining notes are on the crystal's structure and ground state.", "The crystal lies 12 meV per atom above another structure of this formula, one from the Materials Project in space group P4/nmm."]}, "run_times": {"this_property": ["HSE06 single point with band energies (5 atoms, 147 k-points, bands at 5 k-points): 61 s on 16 vCPUs (Intel Xeon).", "r²SCAN+SOC single point with band energies (5 atoms, 200 k-points, with a search for the band edges): 31 s on 16 vCPUs (AMD EPYC).", "HSE06+SOC single point with band energies (5 atoms, 147 k-points, bands at 3 k-points): 2.4 min on 16 vCPUs (AMD EPYC).", "r²SCAN single point, 2 runs (5 atoms): 2 s (75 k-points) and 12 s (864 k-points) on 4 vCPUs (Intel Xeon).", "r²SCAN single point with band energies (5 atoms, 400 k-points, bands at 153 k-points): 14 s on 4 vCPUs (Intel Xeon).", "Together these used 64 vCPU-minutes."]}}